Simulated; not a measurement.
{"formula": "SnGeSe2", "space_group": "Pmc2_1", "property": "orbital make-up of the electronic states", "method": {"name": "r²SCAN+rVV10, with Löwdin's projections of the states", "program": "our DFT code", "known_error": "In our tests on 61 crystals, our DFT code and VASP agreed within 0.05 eV on a centre and 1 point on a share nine times in ten, but another choice of orbitals often changes a share by 10 to 60% of itself, and typically moves a centre by 0.1 eV, or by 0.3 for an early metal's d and 0.7 for a metal's p."}, "notes": ["Our DFT code projects the states on free atoms' orbitals, made orthogonal by Löwdin's method, and our own script averages over energy, so counts and shares are approximate.", "A shell's centre is the mean energy of the middle 80% of its filled states, over all its element's atoms, and its marks are the means around their 10% and 90% points. Its count includes its share of the bonds, so a formally empty shell has one too.", "Energies are from the valence-band top, and states are counted down to −17 eV. A shell may have gaps between its marks, so its centre is a mean and needn't be a level. Weight in a distant band can pull a mark far out, and the centre too.", "The shares of the highest filled and the lowest empty state are means over any states that are degenerate with them. Those within 0.3 eV can differ, since a flatter band nearby can outweigh that state.", "The rest of the states lies in shells that aren't named, such as most elements' outer s, or in no orbital, as between the atoms.", "These states are calculated without spin–orbit coupling, which would split Se 4p and Sn 5p."], "caution": "The crystal's structure or ground state is in some doubt; see the notes after the results.", "values": {"filled_shells": {"Sn 5s": {"electrons_per_atom": 1.8, "centre_eV": -5.71, "lower_mark_eV": -9.3, "upper_mark_eV": -0.9}, "Sn 5p": {"electrons_per_atom": 1.8, "centre_eV": null, "lower_mark_eV": null, "upper_mark_eV": -1.0}, "Ge 4s": {"electrons_per_atom": 1.8, "centre_eV": -6.98, "lower_mark_eV": -11.1, "upper_mark_eV": -1.1}, "Ge 4p": {"electrons_per_atom": 2.1, "centre_eV": null, "lower_mark_eV": null, "upper_mark_eV": -1.1}, "Se 4p": {"electrons_per_atom": 4.4, "centre_eV": -2.93, "lower_mark_eV": -6.6, "upper_mark_eV": -0.9}}, "shares_within_0.3_eV_of_the_valence_band_top_percent": {"Se 4p": 62, "Sn 5s": 14, "Ge 4s": 10, "Sn 5p": 7, "Ge 4p": 5, "the rest": 2}, "shares_within_0.3_eV_of_the_conduction_band_bottom_percent": {"Sn 5p": 36, "Ge 4p": 21, "Se 4p": 19, "Ge 4s": 8, "Sn 5s": 1, "the rest": 15}, "shares_of_the_highest_filled_state_percent": {"Se 4p": 44, "Sn 5s": 34, "Ge 4p": 14, "Ge 4s": 3, "Sn 5p": 2, "the rest": 3}, "shares_of_the_lowest_empty_state_percent": {"Sn 5p": 34, "Ge 4p": 20, "Se 4p": 19, "Ge 4s": 12, "the rest": 15}}, "structure": {"cell": {"a": 3.951, "b": 4.58, "c": 11.187}, "sites": [["Sn", "2a", 0, 0.1354, 0], ["Ge", "2b", 0.5, 0.3762, 0.2366], ["Se", "2a", 0, 0.261, 0.7542], ["Se", "2b", 0.5, 0.2692, 0.4585]], "relaxed_in": "r²SCAN+rVV10", "starting_structure": "a calculated one from the Materials Project"}, "ground_state": {"method": "r²SCAN+rVV10", "program": "our DFT code", "energy_above_hull_meV_per_atom": 21, "magnetic_order": "none"}, "notes_on_the_results": {"notes": ["Part of Sn 5p lies far down, among the s bands, which pull its lower mark down to −12.3 eV, and can pull its centre too, which comes out at −3.92 eV, so neither is given as a value.", "Part of Ge 4p lies far down, among the s bands, which pull its lower mark down to −11.8 eV, and can pull its centre too, which comes out at −3.81 eV, so neither is given as a value.", "The remaining notes are on the crystal's structure and ground state.", "At its size, the gap in r²SCAN+rVV10 is typically 20 to 40% too narrow, by our tests, and can be under half the real one."]}, "run_times": {"this_property": ["Our DFT code, r²SCAN+rVV10 single point with density of states (8 atoms, 168 k-points, 840-point k-mesh for the density of states): 28 s on 16 vCPUs (AMD EPYC)."]}}